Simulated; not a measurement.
{"formula": "CdSc2Se4", "space_group": "Fd-3m", "property": "point defect", "of": {"defect": "Cd on Sc's site"}, "method": {"name": "HSE06 supercell at one k-point, with the atoms held where r²SCAN+rVV10 left them after a search in PBEsol, and corrected for its size", "program": "VASP 6.6.1, with our DFT code for the band gap and the permittivities, and pydefect 0.10.1 for the correction"}, "notes": ["Charges from +1 to −1 were calculated, in a supercell of 56 atoms whose images lie 11.2 Å apart. There, at one mean-value k-point, away from Γ, VASP relaxed eight defect structures with PBEsol, and then, with r²SCAN+rVV10, the best at each charge that the defect held. A relaxation stops, often at its first step in the second functional, once it is predicted to gain under 4 meV more in the first or 8 meV in the second, and that gain is counted. One that runs out of steps may have up to 50 meV left. The size correction (after Kumagai and Oba) uses a static permittivity of 15.5.", "Only the nearest neighbours are listed, so longer bonds may be left out.", "A shallow level's depth isn't the hybrid's own, since the model takes its mass and permittivity from the study in r²SCAN."], "caution": "Some of these results are doubtful; see the notes after them.", "values": {"host_band_gap_eV": 1.36, "stable_charges": [0, -1], "transition_levels": [{"charges": "0/-1", "above_valence_band_eV": 0.04, "below_conduction_band_eV": 1.31, "kind": "shallow acceptor"}]}, "structure": {"origin_choice": 2, "cell": {"a": 11.229}, "sites": [["Cd", "8a", 0.125, 0.125, 0.125], ["Sc", "16d", 0.5, 0.5, 0.5], ["Se", "32e", 0.2596, 0.2596, 0.2596]], "relaxed_in": "r²SCAN+rVV10", "starting_structure": "a calculated one from the Materials Project"}, "ground_state": {"method": "r²SCAN+rVV10", "program": "our DFT code", "energy_above_hull_meV_per_atom": 0, "magnetic_order": "none"}, "notes_on_the_results": {"notes": ["VASP then ran HSE06 on two of the defect's structures and on the perfect cell, with the atoms held. Those are the states that were stable in r²SCAN or might become so, and the hybrid hasn't tested any other charge. The valence-band top is the perfect cell's highest level, moved by r²SCAN's step from its k-point to the true top, and the gap of 1.4 eV is HSE06's by our DFT code.", "As the Fermi level rises through the gap, the defect's charge goes from 0 to −1. (0/−1) is shallow: no deeper state of its hole was found, and a hydrogen-like model with a calculated band mass of 0.78 free-electron masses binds it by roughly 0.044 eV. No positive state was found to be stable in the gap.", "Counting from the valence-band top, the study from r²SCAN+rVV10's energies, in the same gap, has (0/−1) shallow, about 0.044 eV from the valence-band top by a hydrogen-like model.", "At a charge of −1, it has 6 Se at 2.77 to 2.80 Å, where Sc had 6 Se at 2.70 Å.", "In HSE06 some of the charge is in a band at a charge of 0, so that state is left out.", "These further numbers aren't settled. A state at a charge of 0 isn't counted, since some of the charge is in a band. If it is counted, then by HSE06's own states, at 0 and −1, (0/−1) lies 0.11 eV above the valence-band top. The energy of so spread a hole depends on the cell. At its one k-point, the perfect crystal's highest filled level lies 0.14 eV below the valence-band top, and the hole gains up to 0.09 eV by exchange with itself.", "The remaining notes are on the crystal's structure and ground state.", "At its size, the gap in r²SCAN+rVV10 is typically 20 to 40% too narrow, by our tests, and can be under half the real one."], "on_the_method": {"known_error": "This sort of defect wasn't checked systematically, but donors' levels deeper than 0.1 eV were 0.3 eV from measured ones on average, and anion vacancies' 0.5 eV."}}, "run_times": {"this_property": ["Our DFT code, r²SCAN single point, 2 runs (14 atoms): 6 s (3×3×3 k-mesh) and 10 s (5×5×5 k-mesh) on 4 vCPUs (AMD EPYC).", "Our DFT code, r²SCAN single point with band energies, 2 runs (14 atoms, 4×4×4 k-mesh): 10 s (bands at 2 k-points) and 20 s (bands at 32 k-points) on 4 vCPUs (AMD EPYC).", "Our DFT code, HSE06 single point (14 atoms, 4×4×4 k-mesh): 33 s on 16 vCPUs (AMD EPYC 9R45).", "Our DFT code, r²SCAN single point with band energies (14 atoms, 4×4×4 k-mesh, bands at 4 k-points): 5 s on 4 vCPUs (AMD EPYC 9R45).", "Our DFT code, r²SCAN DFPT Γ-point phonons, permittivity and Born charges with their ground state (14 atoms, 4×4×4 k-mesh, 6×6×6 k-mesh for the density and further k-points of its own for the field's response): 2.4 min on 4 vCPUs (Intel Xeon 6975P-C).", "pydefect, finite-size charge corrections, 8 runs: 2 to 3 s each on 4 vCPUs, summing to 17 s.", "Its runs, timed or not, include those on the perfect crystal, and the semilocal search for the defect's structures."]}}